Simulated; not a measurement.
{"formula": "Bi2InS4I", "space_group": "C2/m", "property": "band gap", "method": {"name": "HSE06, without phonons or spin–orbit coupling, but for the values that name the coupling", "program": "dft", "known_error": "In our tests on 56 compounds of Tl, Pb or Bi, HSE06 without spin–orbit coupling missed the measured gap by 0.5 eV on average, and was usually too wide."}, "notes": ["HSE06's band edges were sought on its k-mesh, at points where the ground state's bands lie at or near their edges, and where its own levels pointed to a narrower gap. So a place that symmetry doesn't fix is usually taken from those bands, and is only rough.", "The change that spin–orbit coupling makes to the gap is from HSE06 made self-consistent with it.", "In our tests on 16 gaps under 4 eV, HSE06 with the coupling was 0.2 eV narrower than measured on average, and it can be 1 eV narrower in an ionic crystal.", "Coordinates of k are in the reciprocal axes of the conventional cell."], "structure": {"cell": {"a": 12.6, "b": 3.937, "c": 9.457, "beta": 115.49}, "sites": [["Bi", "4i", 0.2117, 0, 0.764], ["In", "2a", 0, 0, 0], ["S", "4i", 0.1624, 0, 0.2837], ["S", "4i", 0.3806, 0, 0.0592], ["I", "2d", 0, 0.5, 0.5]], "relaxed_in": "r²SCAN+rVV10", "starting_structure": "a calculated one, made by putting other elements into a structure from the Materials Project or the Crystallography Open Database and relaxing it with the learned potential PET-OMat"}, "values": {"band_gap_eV": 2.04, "gap_type": "indirect", "valence_top_at": "zone-boundary point k = (1, 0, −0.5)", "conduction_bottom_at": "near k = (0.36, 0, −0.37)", "least_direct_gap_eV": 2.14, "least_direct_gap_at": "near k = (0.4, 0, −0.4)", "band_gap_with_spin_orbit_eV": 1.61, "least_direct_gap_with_spin_orbit_eV": 1.65}, "ground_state": {"method": "r²SCAN+rVV10", "program": "dft", "energy_above_hull_meV_per_atom": 13, "band_gap_eV": 1.62, "band_gap_with_spin_orbit_eV": 1.25, "magnetic_order": "none"}, "run_times": {"this_property": ["HSE06 single point with band energies, 3 runs (8 atoms): from 10 s (24 k-points, bands at 4 k-points) to 27 s (54 k-points, bands at 8 k-points) on 16 vCPUs, summing to 50 s.", "HSE06+SOC single point with band energies (8 atoms, 24 k-points, bands at 4 k-points): 43 s on 16 vCPUs (AMD EPYC 9R45).", "Together these used 25 vCPU-minutes."]}}